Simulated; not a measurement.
{"formula": "SrCaAu4", "space_group": "Immm", "property": "Bader charges", "method": {"name": "r²SCAN, with Bader's analysis of the density", "program": "our DFT code", "known_error": "In our tests on over 100 crystals, our DFT code's and VASP's mean charges of an element differed by 0.01 e in the median, and by about 0.3 e at most, in perchlorates, where our DFT code's match a calculation with all the electrons."}, "notes": ["A Bader charge is not an oxidation state: in a salt it's usually smaller, and in an alloy it also counts how the atoms share the space.", "Our own script averages the atoms' charges, and gives any maximum of the density on a bond between two like atoms of a non-metal or metalloid to those atoms.", "Electrons between the atoms, as in an electride, count as an atom's unless the density has a maximum there.", "The values leave out spin–orbit coupling."], "values": {"mean_charges_e": {"Sr": 1.46, "Ca": 1.47, "Au": -0.73}, "mean_basin_volumes_Å3": {"Sr": 18.6, "Ca": 13.9, "Au": 27.9}}, "structure": {"cell": {"a": 4.587, "b": 7.494, "c": 8.386}, "sites": [["Sr", "2a", 0, 0, 0], ["Ca", "2d", 0.5, 0, 0.5], ["Au", "8l", 0, 0.2265, 0.3369]], "relaxed_in": "r²SCAN", "starting_structure": "a calculated one from the Alexandria database"}, "ground_state": {"method": "r²SCAN", "program": "our DFT code", "energy_above_hull_meV_per_atom": 15, "magnetic_order": "none"}, "notes_on_the_results": {"notes": ["The remaining notes are on the crystal's structure and ground state.", "Another structure of this formula, one built by analogy with a form of BaCaAu₄, in space group P6/mmm, lies 10 meV per atom below the crystal."]}, "run_times": {"this_property": ["Our DFT code, r²SCAN single point with Bader charges (6 atoms, 648 k-points): 20 s on 4 vCPUs (AMD EPYC)."]}}